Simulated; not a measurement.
{"material": "amorphous Sb₃₄Ge₁₇Se₄₉", "nominal_atomic_percent": {"Ge": 17.0, "Sb": 34.0, "Se": 49.0}, "how_its_cells_were_made": "A learned potential (a NEP) cooled 6 melts of about 100 atoms (starting temperature 1200 K) at 0.7 K/ps, under 0.3 GPa, and another, PET-MAD, annealed them. VASP, in r²SCAN+rVV10 without spin, then relaxed each glass's atoms and volume at 0 K. The melts were cooled under a load, which was chosen to bring six trial glasses near their measured densities. So fast a quench leaves more disorder than a real glass has, and the composition may really crystallise or unmix.", "cell": "Number 2 of 6. One cell's values scatter about the glass's.", "atoms_in_the_cell": {"Ge": 17, "Sb": 34, "Se": 49}, "structure": {"method": "A learned potential's quench, last relaxed in r²SCAN+rVV10 by our DFT code.", "cubic_cell_side_angstrom": 14.383, "positions_angstrom": {"Ge": [[5.28, 11.41, 7.75], [9.3, 14.38, 0.03], [11.28, 2.73, 0.57], [1.18, 8.08, 9.89], [2.07, 0.51, 13.61], [0.07, 1.55, 2.88], [13.04, 10.38, 12.92], [13.79, 5.12, 1.71], [13.61, 12.51, 7.47], [1.58, 1.37, 10.05], [1.18, 3.8, 3.28], [9.69, 1.02, 4.01], [7.47, 9.46, 5.54], [3.03, 3.49, 1.51], [10.58, 3.47, 4.37], [1.13, 14.27, 1.42], [9.35, 4.39, 10.79]], "Sb": [[5.19, 7.93, 9.19], [4.49, 0.46, 8.44], [3.06, 9.8, 8.13], [12.09, 9.65, 9.16], [6.09, 6.3, 6.95], [2.52, 4.63, 7.91], [0.35, 7.32, 0.38], [12.61, 5.21, 7.32], [14.09, 6.63, 11.84], [2.92, 11.47, 10.62], [2.67, 14.35, 5.09], [7.03, 1.09, 5.07], [7.3, 7.39, 11.11], [12.46, 8.99, 3.11], [9.57, 12.74, 7.24], [5.58, 5.1, 11.61], [9.89, 11.25, 10.48], [11.18, 5.52, 2.6], [5.66, 12.6, 5.28], [2.84, 2.86, 5.37], [12.78, 3.99, 11.74], [9.89, 7.02, 4.79], [8.37, 2.28, 7.32], [1.29, 10.72, 4.04], [13.09, 11.88, 3.32], [9.1, 6.94, 1.14], [5.66, 0.76, 13.29], [6.03, 5.53, 0.16], [6.13, 0.54, 1.79], [5.59, 3.57, 4.98], [9.38, 0.83, 10.84], [3.59, 8.51, 13.18], [8.31, 10.84, 0.47], [5.27, 9.06, 2.19]], "Se": [[10.67, 2.82, 9.57], [3.57, 5.81, 1.08], [0.41, 0.4, 11.9], [9.68, 12.73, 1.67], [3.23, 13.81, 2.55], [7.68, 13.4, 12.89], [3.04, 9.77, 1.03], [7.46, 3.25, 11.65], [3.68, 6.33, 6.05], [3.86, 2.03, 10.41], [12.45, 8.64, 0.47], [6.34, 8.12, 14.16], [6.18, 11.45, 1.83], [1.92, 14.06, 8.39], [9.4, 9.29, 2.33], [0.58, 8.24, 3.47], [7.2, 10.0, 8.04], [11.99, 7.52, 6.34], [11.58, 11.2, 6.52], [14.27, 12.27, 0.98], [10.61, 0.61, 6.39], [1.41, 9.55, 12.0], [11.25, 0.74, 13.31], [0.12, 0.18, 4.87], [9.41, 4.81, 6.06], [3.82, 13.3, 13.25], [13.83, 11.45, 9.76], [13.64, 3.44, 14.23], [10.58, 5.07, 12.7], [7.52, 0.4, 8.89], [11.12, 13.47, 9.82], [0.63, 6.2, 7.08], [4.94, 10.28, 11.85], [12.15, 1.24, 2.45], [5.32, 12.75, 9.82], [2.98, 2.73, 13.57], [5.33, 3.0, 2.15], [8.85, 6.2, 9.35], [7.62, 6.01, 2.98], [12.85, 3.58, 5.28], [0.37, 3.19, 9.3], [12.1, 8.32, 11.61], [0.78, 10.63, 6.62], [8.18, 11.92, 4.95], [5.91, 3.84, 7.83], [8.35, 1.9, 1.07], [5.04, 9.89, 5.01], [10.72, 11.32, 12.89], [3.12, 6.51, 10.22]]}}, "density": {"method": "The volume that VASP's r²SCAN+rVV10 gave after the learned potential's quench.", "known_error": "It was about 4% under the measured density in 32 chalcogenide glasses and films.", "g_per_cm3": 5.16}, "thermal_conductivity": {"method": "Calculated by the harmonic theory of Allen and Feldman, in r²SCAN+rVV10 without spin, by our plane-wave PAW DFT code. That relaxed the cell's atoms again at its volume, to 0.003 eV/Å, and found its force constants by perturbation theory, at 300 eV and Γ. They were interpolated to 4×4×4 wavevectors, with the long-ranged forces of the Born charges. A mode's diffusivity sums its couplings to the others by the heat flux, and we gave that sum's delta function a Gaussian's standard deviation of 0.35 meV, which is four spacings of the lower half of the modes. The modes have Bose–Einstein statistics, and the structure is frozen at every temperature. Anharmonicity, the long free paths of sound waves, any electrons' heat and a film's interfaces are left out.", "known_error": "It usually reads low, and it failed its check on changes. For about 35 chalcogenide glasses and films at room temperature, it gave a median of about 0.75 of the measured value, and 0.6 to 1.15 for eight in ten. Most bulk selenides read about 0.7, as did Ge₂Sb₂Te₅, the best-measured film, while one laboratory's films and two Te-rich glasses mostly read high. It followed the changes among bulk Ge–Ga–Se glasses, but among like tellurides it did worse than assuming none. Other temperatures are unchecked, and many such glasses soften or crystallise below 600 K.", "cautions": ["Some of these results are doubtful; see the notes after them."], "at_300_k_w_per_m_k": 0.176, "along_x_y_and_z_at_300_k_w_per_m_k": [0.186, 0.166, 0.176], "by_temperature_w_per_m_k": {"100 K": 0.159, "150 K": 0.169, "200 K": 0.173, "250 K": 0.175, "300 K": 0.176, "400 K": 0.177, "500 K": 0.178, "600 K": 0.178}, "notes_on_the_results": {"cautions": ["In this cell, some interpolated modes away from Γ are imaginary, and are left out."]}}, "dielectric_response": {"method": "Perturbation theory in r²SCAN+rVV10 by our DFT code, on one shifted k-point, with the ions' part from the harmonic modes at Γ. One soft mode can dominate that part in a cell.", "known_error": "These weren't checked against measurements, and defect levels in a quenched cell's gap can inflate them. In 99 chalcogenide cells the electronic constant was a median 6% above that of a method in VASP, and the static one 9%. In this cell, the program warned that the k-points may be too few for this response.", "electronic_dielectric_constant": 15.5, "static_dielectric_constant": 40.8, "mean_born_charges_e": {"Ge": 2.2, "Sb": 2.23, "Se": -2.31}}, "run_times": ["r²SCAN+rVV10 relaxation, perturbation theory with a field and Allen–Feldman sums in our DFT code (100 atoms): 1,140 s on 16 vCPUs (AMD EPYC)."]}